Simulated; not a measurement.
{"formula": "Pd6Pt5In", "space_group": "Cmmm", "property": "plasma frequency and Fermi velocity", "method": {"name": "r²SCAN", "program": "The DFT code and BoltzTraP2 26.3.1", "known_error": "In our tests on 28 metals, its plasma frequencies missed the measured ones by 13% in the median and were mostly too high, most of all in the magnets Fe and FeSn, at 1.7 and 2.6 times the measured."}, "notes": ["The sums over the Fermi surface are at 300 K, without spin–orbit coupling. The plasma frequency is Drude's, unscreened. All electrons are taken to have one mean free path λ, which isn't calculated. Correlations that make electrons heavier are left out."], "caution": "Some of these results are doubtful; see the notes after them.", "structure": {"cell": {"a": 3.966, "b": 11.846, "c": 7.849}, "sites": [["Pd", "4k", 0, 0, 0.2507], ["Pd", "8n", 0, 0.3322, 0.2489], ["Pt", "2b", 0.5, 0, 0], ["Pt", "4i", 0, 0.1644, 0], ["Pt", "4j", 0, 0.1677, 0.5], ["In", "2c", 0.5, 0, 0.5]], "relaxed_in": "r²SCAN", "starting_structure": "a calculated one from the Alexandria database"}, "values": {"plasma_frequency_eV": 4.84, "rms_fermi_velocity_1e5_m_per_s": 3.45, "resistivity_times_mean_free_path_1e-16_ohm_m2": 8.82, "lowest_plasma_frequency_eV": 4.38, "highest_plasma_frequency_eV": 5.29, "resistivity_times_mean_free_path_along_best_axis_1e-16_ohm_m2": 7.71, "resistivity_times_mean_free_path_along_worst_axis_1e-16_ohm_m2": 9.6}, "ground_state": {"method": "r²SCAN", "program": "dft", "energy_above_hull_meV_per_atom": 14, "magnetic_order": "none"}, "notes_on_the_results": {"notes": ["The plasma frequency is 5.29 eV along a, 4.81 along b and 4.38 along c, with a root mean square of 4.84. On their own k-mesh, these sums have 1.15 states per eV and atom at the Fermi level.", "The resistivity times λ is 7.71 × 10⁻¹⁶ Ω m² along a, 9.42 along b and 9.60 along c, with a harmonic mean of 8.82.", "A check of the slopes at some points suggests that the interpolation makes the plasma frequency about 3% too low."]}, "run_times": {"this_property": ["r²SCAN single point with band energies, 28 runs (12 atoms, 240 k-points): from 11 s (bands at 81 k-points) to 53 s (bands at 740 k-points) on 16 vCPUs, summing to 13 min.", "BoltzTraP2, band interpolation and Boltzmann transport, 4 runs (12 atoms, 13 bands): from 6 s (81 irreducible k-points) to 13 s (1,254 irreducible k-points) on 4 vCPUs (Intel Xeon), summing to 35 s.", "BoltzTraP2, band interpolation and Boltzmann transport, 2 runs (12 atoms, 13 bands): 46 s (3,474 irreducible k-points) and 5.2 min (9,612 irreducible k-points) on 32 vCPUs (Intel Xeon).", "Together these used 6.8 vCPU-hours."]}}